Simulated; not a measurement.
{"formula": "CsInO2", "space_group": "I-42d", "property": "effective masses", "method": {"name": "r²SCAN without spin–orbit coupling or phonons, as the bare bands' conductivity masses, averaged over each edge's carriers at 300 K", "program": "The DFT code and BoltzTraP2 26.3.1", "known_error": "We have no test on bands as narrow as its holes', whose masses depend strongly on the functional, and whose real carriers often hop as small polarons, while in our tests the electrons' masses of 12 semiconductors were 8% off HSE06's."}, "notes": ["A carrier's mass is the harmonic mean over directions.", "The distance to the next band is the least at one k-point, among the states within 0.1 eV of the edge.", "The remaining notes are on the crystal's structure and ground state.", "The gap of an oxide of Zn, Cd, In or tetravalent Sn in r²SCAN is often half the real one."], "values": {"electron_mass_mₑ": 0.37, "electron_density_of_states_mass_mₑ": 0.36, "effective_density_of_conduction_states_at_300_K_per_cm3": 5.5e+18, "conduction_bottom_at": "Γ", "distance_to_the_next_conduction_band_eV": 3.06, "hole_mass_mₑ": 4.1, "hole_masses_by_direction_mₑ": {"in the ab plane": 5.9, "along c": 2.5}, "hole_density_of_states_mass_mₑ": 4.7, "effective_density_of_valence_states_at_300_K_per_cm3": 2.6e+20, "valence_top_at": "Γ", "distance_to_the_next_valence_band_eV": 0.1}, "structure": {"cell": {"a": 6.335, "c": 8.382}, "sites": [["Cs", "4a", 0, 0, 0], ["In", "4b", 0, 0, 0.5], ["O", "8d", 0.374, 0.25, 0.125]], "relaxed_in": "r²SCAN", "starting_structure": "a calculated one from the Alexandria database"}, "ground_state": {"method": "r²SCAN", "program": "dft", "energy_above_hull_meV_per_atom": 2, "magnetic_order": "none"}, "run_times": {"this_property": ["r²SCAN single point with band energies, 4 runs (8 atoms, 75 k-points): from 11 s (bands at 19 k-points) to 31 s (bands at 138 k-points) on 4 vCPUs (Intel Xeon), summing to 67 s.", "r²SCAN single point with band energies, 2 runs (8 atoms, 75 k-points, bands at 320 k-points): 10 to 11 s each on 16 vCPUs.", "BoltzTraP2, band interpolation and Boltzmann transport (8 atoms, 6 bands, 224 irreducible k-points): 15 s on 4 vCPUs (AMD EPYC).", "Together these used 11 vCPU-minutes."]}}